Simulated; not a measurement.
{"film": "amorphous Al₃O₃N", "guest": "Ag", "charge": "+1", "method": "Plane-wave PAW DFT in our DFT code, at Γ, in fixed periodic cells with one added atom of the guest. Many starts were proposed by a learned potential, and r²SCAN found every structure here, with a cutoff of 330 eV, coarse grids and a held total spin. Energies are single points at those structures, with a free spin and the program's search for lower electronic states, in r²SCAN, r²SCAN+rVV10 and PBEsol at 570 eV, and in HSE06 and DD-PBE0 at 510 eV. (The cutoffs are smooth, and the program's warnings quote their upper ends, 10% higher.) Another method may prefer another site, spin or path than r²SCAN's. DD-PBE0 is PBE0 with 1/ε∞ of exact exchange, here 0.31. A full shell with a wide gap was tested for a magnetic state only in r²SCAN. There is no spin–orbit coupling, and no thermal or zero-point term. A cell's highest filled and lowest empty Kohn–Sham levels are given where they lie at the guest, shifted for its images, which can put them outside the gap.", "cells": "The film is modelled by 6 periodic cells, with no surface, which were chosen from 12 for a low energy and a wide gap. First the learned potential PET-MAD-S 1.6 quenched them from the melt at a median rate of about 60 K/ps, with springs to keep hot anions from pairing. r²SCAN, in an earlier build of our DFT code, then aged each by keeping whichever of over 100 local disturbances lowered it, and r²SCAN+rVV10 relaxed it to zero stress. This record uses 2 of them.", "check_against_measurements": "This film and charge haven't been checked. In the method's main check, which it missed, singly charged ions' barriers in SiO₂ and As₂Se₃ were about a quarter too low. Six looser comparisons were from 56% too low to 31% too high, and four disputed or doubtful measurements were missed by factors of 2 to 9.", "known_errors": "Cells' barriers scatter by a median 21% of their mean. A missed chain leaves a barrier too high, and a missed site too low. Searched twice as hard from another seed, 11 barriers under 2.8 eV moved by a mean of 7% (37% at worst). Higher ones are usually too high: 11 moved by a mean of 12% (39% at worst), mostly downwards. The RPA, at r²SCAN's structures, differed from 113 full shells' barriers by a mean of 4%, and VASP's r²SCAN from 14 barriers by 1%. In cells four times as large, 9 barriers at charge +1 moved by a mean of 1.4%, and 3 other saddles weren't found again. Real films have rarer and deeper traps, and other defects, than a few small cells do.", "film_alone": {"atoms_in_a_cell": {"Al": 48, "N": 16, "O": 48}, "density_g_per_cm3": 3.19, "r²SCAN_permittivity_at_Γ_as_a_median_of_three_cells": {"static": 8.93, "optical": 3.19}, "gap_at_Γ_eV": {"r²SCAN": 3.8, "r²SCAN+rVV10": 3.74, "PBEsol": 3.14, "HSE06": 4.7, "DD-PBE0": 5.99}}, "definitions": "A cell's barrier is the highest top on the lowest chain of hops found that takes the guest from its lowest site to a site at least 10 Å away, and counts from the lowest site. The search, in r²SCAN, pulled the guest from the low sites in many directions, ran elastic bands between some of them, converged the saddles that mattered, and relaxed to both sides of each. The other methods were run only at the first site and r²SCAN's one or two highest tops, so they can miss their own highest. It's that atom's own barrier, with no field and no other defect. The charge is the whole cell's, and the barrier has no correction for its images. The film's strain energy is that of its atoms as they stand, with the guest taken away, over the untouched film. Its lasting change compares the last site with the first, each emptied and relaxed. Two of the film's atoms count as bonded up to 0.33 Å over their covalent radii's sum, unless both are Si, Ge, B or P and they share two or more N, O or C neighbours. A bond is listed as broken or made only if their distance also changes by over 0.5 Å, and a metal's contacts with metals, Si or Ge aren't listed.", "this_charge's_mean_energy_over_the_stablest_at_mid-gap_eV": {"r²SCAN": 0.0, "HSE06": 0.0}, "mean_barrier_eV": {"r²SCAN": 2.49, "r²SCAN+rVV10": 2.51, "PBEsol": 2.39, "HSE06": 2.46, "DD-PBE0": 2.47}, "methods_spread_percent_of_r²SCAN's": 5, "methods_agree_on_the_cells'_order": false, "rates": {"about": "log₁₀ of the rate a second of such a move, from each method's mean barrier, with an assumed prefactor of 10¹³ a second, no field, and the film and the charge unchanged. An error of 0.2 eV is 1.5 powers of ten at 400 °C.", "100 °C": {"r²SCAN": -20.6, "r²SCAN+rVV10": -20.9, "PBEsol": -19.3, "HSE06": -20.2, "DD-PBE0": -20.4, "r²SCAN's_slowest_and_fastest_cells": [-20.8, -20.6]}, "400 °C": {"r²SCAN": -5.6, "r²SCAN+rVV10": -5.8, "PBEsol": -4.9, "HSE06": -5.4, "DD-PBE0": -5.5, "r²SCAN's_slowest_and_fastest_cells": [-5.7, -5.6]}}, "by_cell": {"cell 1": {"search": "10 paths that a learned potential proposed, 283 pulls and 10 bands met 66 sites and 36 converged saddles, in 7,676 force calls, of which the last 3,567 gained little or nothing.", "barrier_eV": {"r²SCAN": 2.5, "r²SCAN+rVV10": 2.53, "PBEsol": 2.45, "HSE06": 2.44, "DD-PBE0": 2.44, "RPA on r²SCAN's orbitals, at Γ only, with a screening cutoff of 400 eV": 2.55}, "r²SCAN": {"lowest_site": {"film's_bonds_changed": {"broken": {"Al–O": 1}}, "neighbours_Å": "O 2.18, O 2.29, N 2.40, N 2.48", "guest's_Bader_charge_e": 0.53, "cell's_moment_μB": 0, "film's_strain_energy_eV": 0.61, "atoms_within_3.6_Å_of_the_guest_xyz": "O 0.35 -1.97 -0.87; O -0.72 -0.10 2.17; N -0.98 0.93 -1.99; N 2.04 0.68 1.23; O 0.30 2.76 -0.07; Al 0.54 2.11 -1.87; Al 2.86 0.22 -0.44; O -2.04 2.03 0.85; Al 0.77 0.80 2.80; Al -2.24 1.81 -0.91; Al 1.94 2.37 0.39; Al -1.22 -2.71 -0.86; Al -2.27 0.79 2.07; Al -0.84 -0.74 -2.98; N 2.32 1.74 -1.34; Al -0.96 -1.95 2.35; N -2.01 -2.46 0.82; Al 1.60 -2.11 -2.05; O 0.79 -2.37 2.30; O 2.96 -1.25 -1.42; Al -0.75 3.23 1.27"}, "highest_top": {"distance_from_the_lowest_site_Å": 4.7, "film's_bonds_changed_since_then": {"broken": {"Al–O": 2}, "made": {"Al–N": 1, "Al–O": 1}}, "neighbours_Å": "O 2.14, O 2.29, O 2.44, Al 2.48, O 2.48, Al 2.57, N 2.71", "guest's_Bader_charge_e": 0.49, "cell's_moment_μB": 0, "film's_strain_energy_eV": 2.46, "atoms_within_3.6_Å_of_the_guest_xyz": "O 0.35 2.11 0.01; O 1.31 -1.68 0.85; O 0.30 -0.14 -2.41; Al 0.28 -1.22 2.15; O -1.74 -1.39 -1.10; Al -1.51 0.23 -2.06; N 0.27 0.65 2.61; O -1.28 -1.84 1.53; Al 0.89 2.16 1.71; Al 1.89 0.70 -2.16; Al -1.00 -2.80 -0.12; O -2.91 0.74 -0.79; Al 0.99 -1.80 -2.42; O -1.28 2.03 -2.24; Al 0.05 2.96 -1.49; O 0.30 -3.06 -1.47; O -2.35 1.91 1.82; O 2.62 -0.97 -2.16"}, "hops": [{"top_eV": 1.07, "neighbours_at_the_top_Å": "O 2.09, N 2.12, O 2.35, O 2.42, Al 2.48", "next_site_eV": 0.78, "neighbours_there_Å": "O 2.09, N 2.13, O 2.32, O 2.43, Al 2.47", "guest_moves_Å": 1.4, "film's_largest_move_Å": 1.1}, {"top_eV": 1.9, "neighbours_at_the_top_Å": "O 2.13, O 2.18, O 2.39, Al 2.59", "next_site_eV": 0.99, "neighbours_there_Å": "O 2.26, O 2.27, O 2.34, O 2.37, N 2.52, Al 2.60, Al 2.60", "guest_moves_Å": 4.5, "film's_largest_move_Å": 1.1, "lesser_sites_passed": 3}, {"top_eV": 2.5, "neighbours_at_the_top_Å": "O 2.14, O 2.29, O 2.44, Al 2.48, O 2.48, Al 2.57, N 2.71", "next_site_eV": 1.45, "neighbours_there_Å": "O 2.24, O 2.41, N 2.57, Al 2.59, N 2.60, Al 2.65, O 2.68, Al 2.69, Al 2.79, Al 2.97", "guest_moves_Å": 4.3, "film's_largest_move_Å": 0.2, "lesser_sites_passed": 1}, {"top_eV": 2.21, "neighbours_at_the_top_Å": "N 2.29, O 2.40, O 2.43, Al 2.48, Al 2.61, N 2.64, Al 2.64", "next_site_eV": 1.72, "neighbours_there_Å": "O 2.14, N 2.15, O 2.45, Al 2.55, N 2.63, O 2.66", "guest_moves_Å": 2.8, "film's_largest_move_Å": 0.3}, {"top_eV": 2.05, "neighbours_at_the_top_Å": "N 2.04, N 2.25, O 2.39, Al 2.42, O 2.57, O 2.65, Al 2.71", "next_site_eV": 1.63, "neighbours_there_Å": "N 2.07, O 2.35, N 2.36, N 2.49, Al 2.51, Al 2.63, Al 2.71", "guest_moves_Å": 1.9, "film's_largest_move_Å": 0.8}, {"top_eV": 1.91, "neighbours_at_the_top_Å": "N 2.12, N 2.12, O 2.38, Al 2.44, Al 2.50, Al 2.65", "next_site_eV": 0.0, "neighbours_there_Å": "O 2.18, O 2.29, N 2.40, N 2.48", "guest_moves_Å": 2.9, "film's_largest_move_Å": 1.0}], "film's_bonds_changed_at_the_end": "none", "lasting_change_in_the_film_eV": 0.0}}, "cell 2": {"search": "3 paths that a learned potential proposed, 247 pulls and 16 bands met 59 sites and 19 converged saddles, in 7,351 force calls, of which the last 3,772 gained little or nothing.", "barrier_eV": {"r²SCAN": 2.49, "r²SCAN+rVV10": 2.49, "PBEsol": 2.33, "HSE06": 2.48, "DD-PBE0": 2.51}, "r²SCAN": {"lowest_site": {"film's_bonds_changed": "none", "neighbours_Å": "N 2.23, O 2.27, O 2.36, O 2.69", "guest's_Bader_charge_e": 0.49, "cell's_moment_μB": 0, "highest_filled_level": {"over_the_film's_valence_edge_eV": -0.36, "share_on_the_guest": 0.38}, "film's_strain_energy_eV": 0.51, "atoms_within_3.6_Å_of_the_guest_xyz": "N 0.85 0.95 -1.82; O -2.01 -0.71 0.78; O 0.41 -1.25 1.96; Al -0.66 2.02 -1.59; Al 1.98 -0.52 -1.72; O 2.02 1.74 0.39; O -0.46 1.99 1.93; N 1.86 -2.06 -0.58; O -2.11 0.96 -1.70; Al -1.25 -1.01 2.40; Al 1.96 -1.81 1.39; Al 0.81 2.86 1.05; Al -2.30 -2.20 -0.19; O -1.11 -2.67 -1.56; N -0.51 3.28 -0.26; Al 0.47 -3.30 -0.84; Al 2.42 2.03 -1.38; Al -3.42 0.36 -0.55; Al -1.75 2.84 1.12"}, "highest_top": {"distance_from_the_lowest_site_Å": 7.0, "film's_bonds_changed_since_then": {"broken": {"Al–O": 3}, "made": {"Al–O": 5}}, "neighbours_Å": "O 2.15, O 2.29, O 2.58, Al 2.65, Al 2.67, Al 2.99", "guest's_Bader_charge_e": 0.52, "cell's_moment_μB": 0, "film's_strain_energy_eV": 2.48, "atoms_within_3.6_Å_of_the_guest_xyz": "O 1.91 -0.83 0.55; O -1.79 0.99 -1.04; O -1.95 -1.68 -0.01; Al -1.29 2.31 0.15; Al -0.52 -2.58 0.49; Al 2.56 -0.40 -1.03; O 0.23 -2.59 -1.10; O -1.18 1.80 1.86; N 1.75 1.67 1.72; N 2.12 1.38 -1.59; O -0.05 -2.04 2.18; Al 1.79 2.40 -0.05; Al -2.85 -0.54 -1.07; Al 2.67 0.09 1.89; N 0.23 3.40 0.28; Al 0.35 2.72 2.08; O -0.18 1.14 -3.29; O -2.40 -0.66 2.53"}, "hops": [{"top_eV": 2.16, "neighbours_at_the_top_Å": "O 2.06, O 2.13, O 2.35, Al 2.51, O 2.58", "next_site_eV": 0.89, "neighbours_there_Å": "O 2.10, O 2.12, O 2.57, O 2.59", "guest_moves_Å": 4.2, "film's_largest_move_Å": 0.3, "lesser_sites_passed": 2}, {"top_eV": 1.46, "neighbours_at_the_top_Å": "O 2.10, O 2.12, O 2.62", "next_site_eV": 0.97, "neighbours_there_Å": "O 2.31, N 2.34, O 2.55, Al 2.62, O 2.65, O 2.66, Al 2.70", "guest_moves_Å": 1.7, "film's_largest_move_Å": 1.4}, {"top_eV": 2.49, "neighbours_at_the_top_Å": "O 2.15, O 2.29, O 2.58, Al 2.65, Al 2.67, Al 2.99", "next_site_eV": 0.46, "neighbours_there_Å": "N 2.23, O 2.25, O 2.41, O 2.66", "guest_moves_Å": 7.3, "film's_largest_move_Å": 1.6, "lesser_sites_passed": 5}], "film's_bonds_changed_at_the_end": {"broken": {"Al–O": 2}, "made": {"Al–O": 3}}, "lasting_change_in_the_film_eV": 0.58}}}, "doubts": ["Some of these results are doubtful; see the notes after them."], "notes_on_the_results": {"doubts": ["In cell 2 the guest leaves the film damaged, so a lower way probably exists, which may be a collective one."]}, "run_times": ["further relaxations at one charge, in r²SCAN at the searches' cutoff, in our DFT code, 2 runs (113 atoms): 57 to 72 s each on one H100.", "a stretch of the search for hops, in r²SCAN at the searches' cutoff, in our DFT code, 4 runs (113 atoms): 304 to 441 s each on one H100.", "searches for saddles and their ends with a learned potential, and not DFT, 4 runs (113 atoms): 412 to 581 s each on one shared H100.", "saddles from proposed paths, in r²SCAN at the searches' cutoff, in our DFT code, 2 runs (113 atoms): 36 to 104 s each on one H100.", "single points in r²SCAN, with the search for lower states, in our DFT code, 6 runs (112 to 113 atoms): 58 to 328 s each on 8 vCPUs (AMD EPYC 9755).", "single points in r²SCAN, then r²SCAN+rVV10, then PBEsol, with the search for lower states, in our DFT code, 4 runs (113 atoms): 83 to 109 s each on 8 vCPUs (AMD EPYC 9755).", "single points in HSE06, then DD-PBE0, with the search for lower states, in our DFT code, 4 runs (113 atoms): 15 to 16 s each on one H100.", "relaxations of the film with the guest taken out, in r²SCAN at the searches' cutoff, in our DFT code, 2 runs (112 atoms): 123 to 134 s each on 4 vCPUs (AMD EPYC 9755).", "single point with r²SCAN, then the RPA, in our DFT code, 2 runs (113 atoms): 31 to 34 s each on one H100."]}